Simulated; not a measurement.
{"formula": "Na6CdBr2Cl6", "space_group": "Fm-3m", "property": "effective masses", "method": {"name": "r²SCAN+rVV10 without spin–orbit coupling or phonons, as the bare bands' conductivity masses, averaged over each edge's carriers at 300 K", "program": "The DFT code and BoltzTraP2 26.3.1", "known_error": "We have no test on bands as narrow as its holes', whose masses depend strongly on the functional, and whose real carriers often hop as small polarons, while in our tests the electrons' masses of 12 semiconductors were 8% off HSE06's."}, "notes": ["The distance to the next band is the least at one k-point, among the states within 0.1 eV of the edge.", "Spin–orbit coupling splits a degenerate valence top, and in our tests on nine cubic crystals made the holes' density-of-states mass 1.8 times lighter.", "The remaining notes are on the crystal's structure and ground state.", "The gap of a halide in r²SCAN+rVV10 is typically 25 to 35% too narrow, by our tests."], "structure": {"cell": {"a": 11.334}, "sites": [["Na", "24d", 0, 0.25, 0.25], ["Cd", "4a", 0, 0, 0], ["Br", "8c", 0.25, 0.25, 0.25], ["Cl", "24e", 0.234, 0, 0]], "relaxed_in": "r²SCAN+rVV10", "starting_structure": "a calculated one, made by putting other elements into a structure from the Materials Project or the Crystallography Open Database and relaxing it with the learned potential PET-OMat"}, "values": {"electron_mass_mₑ": 0.5, "electron_density_of_states_mass_mₑ": 0.49, "effective_density_of_conduction_states_at_300_K_per_cm3": 8.6e+18, "conduction_bottom_at": "Γ", "distance_to_the_next_conduction_band_eV": 1.67, "hole_mass_mₑ": 4.1, "hole_density_of_states_mass_mₑ": 12, "effective_density_of_valence_states_at_300_K_per_cm3": 1.1e+21, "valence_top_at": "Γ", "distance_to_the_next_valence_band_eV": 0.0}, "ground_state": {"method": "r²SCAN+rVV10", "program": "dft", "energy_above_hull_meV_per_atom": 24, "magnetic_order": "none"}, "notes_on_the_results": {"notes": ["Two bands meet at the valence top, to within 5 meV."]}, "run_times": {"this_property": ["r²SCAN+rVV10 single point with band energies, 3 runs (15 atoms, 3×3×3 k-mesh): from 6 s (bands at 1 k-point) to 10 s (bands at 10 k-points) on 4 vCPUs (Intel Xeon), summing to 23 s.", "r²SCAN+rVV10 single point with band energies, 4 runs (15 atoms, 3×3×3 k-mesh): from 10 s (bands at 65 k-points) to 22 s (bands at 320 k-points) on 16 vCPUs, summing to 56 s.", "BoltzTraP2, band interpolation and Boltzmann transport (15 atoms, 9 bands, 121 irreducible k-points): 5 s on 4 vCPUs (AMD EPYC).", "Together these used 17 vCPU-minutes."]}}